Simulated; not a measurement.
{"formula": "Ba6SbP3", "space_group": "P2_1/m", "property": "orbital make-up of the electronic states", "method": {"name": "r²SCAN+rVV10, with Löwdin's projections of the states", "program": "our DFT code", "known_error": "In our tests on 61 crystals, our DFT code and VASP agreed within 0.05 eV on a centre and 1 point on a share nine times in ten, but another choice of orbitals often changes a share by 10 to 60% of itself, and typically moves a centre by 0.1 eV, or by 0.3 for an early metal's d and 0.7 for a metal's p."}, "notes": ["Our DFT code projects the states on free atoms' orbitals, made orthogonal by Löwdin's method, and our own script averages over energy, so counts and shares are approximate.", "A shell's centre is the mean energy of the middle 80% of its filled states, over all its element's atoms, and its marks are the means around their 10% and 90% points. Its count includes its share of the bonds, so a formally empty shell has one too.", "Energies are from the valence-band top, and states are counted down to −17 eV. A shell may have gaps between its marks, so its centre is a mean and needn't be a level. Weight in a distant band can pull a mark far out, and the centre too.", "The shares of the highest filled and the lowest empty state are means over any states that are degenerate with them. Those within 0.3 eV can differ, since a flatter band nearby can outweigh that state.", "The rest of the states lies in shells that aren't named, such as most elements' outer s, or in no orbital, as between the atoms. Most metals' empty p shells aren't projected on, so their neighbours' counts and shares take in part of that weight.", "The empty d shell of Ba is projected on for the shares, and not for the counts.", "The d shell of Ba is wide enough to take in part of the neighbours' states, so its weight in the filled states can be too high.", "These states are calculated without spin–orbit coupling, which would split Ba 5p and Sb 5p.", "The remaining notes are on the crystal's structure and ground state.", "Without spin–orbit coupling, a narrow gap in r²SCAN+rVV10 of a compound of Sb, Te, Hg or Tl can be too wide as well as too narrow."], "structure": {"cell": {"a": 12.9, "b": 4.836, "c": 13.345, "beta": 107.23}, "sites": [["Ba", "2e", 0.0307, 0.25, 0.398], ["Ba", "2e", 0.103, 0.25, 0.9432], ["Ba", "2e", 0.3789, 0.25, 0.5447], ["Ba", "2e", 0.58, 0.25, 0.9104], ["Ba", "2e", 0.6998, 0.25, 0.242], ["Ba", "2e", 0.7778, 0.25, 0.7271], ["Sb", "2e", 0.4408, 0.25, 0.3008], ["P", "2e", 0.0466, 0.25, 0.1693], ["P", "2e", 0.3376, 0.25, 0.912], ["P", "2e", 0.816, 0.25, 0.4945]], "relaxed_in": "r²SCAN+rVV10", "starting_structure": "a calculated one from the Alexandria database"}, "values": {"filled_shells": {"Ba 5p": {"electrons_per_atom": 6.0, "centre_eV": -13.44, "lower_mark_eV": -13.8, "upper_mark_eV": -13.1}, "Sb 5s": {"electrons_per_atom": 1.8, "centre_eV": -7.79, "lower_mark_eV": -7.9, "upper_mark_eV": -7.7}, "Sb 5p": {"electrons_per_atom": 5.0, "centre_eV": -0.98, "lower_mark_eV": -1.8, "upper_mark_eV": -0.5}, "P 3p": {"electrons_per_atom": 5.0, "centre_eV": -1.16, "lower_mark_eV": -1.9, "upper_mark_eV": -0.7}}, "shares_within_0.3_eV_of_the_valence_band_top_percent": {"Sb 5p": 58, "Ba 5d": 19, "P 3p": 18, "the rest": 4}, "shares_within_0.3_eV_of_the_conduction_band_bottom_percent": {"Ba 5d": 86, "P 3p": 3, "Sb 5p": 1, "the rest": 10}, "shares_of_the_highest_filled_state_percent": {"Sb 5p": 58, "P 3p": 28, "Ba 5d": 10, "the rest": 4}, "shares_of_the_lowest_empty_state_percent": {"Ba 5d": 94, "P 3p": 1, "the rest": 5}}, "ground_state": {"method": "r²SCAN+rVV10", "program": "our DFT code", "energy_above_hull_meV_per_atom": 17, "magnetic_order": "none"}, "notes_on_the_results": {"notes": ["The highest energy at which Ba 5p holds most of the states is −12.98 eV, and the next band begins 4.10 eV above that."]}, "run_times": {"this_property": ["Our DFT code, r²SCAN+rVV10 single point with density of states, 2 runs (20 atoms, 54 k-points, 300-point k-mesh for the density of states): 86 to 87 s each on 16 vCPUs (AMD EPYC).", "Of these, the runs added for the analysis of the shells (methods run: r²SCAN+rVV10) used 23 vCPU-minutes.", "Of these, the runs added for the analysis of the band edges (methods run: r²SCAN+rVV10) used 23 vCPU-minutes.", "A calculation may also rest on runs that weren't added for it."]}}